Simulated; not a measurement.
{"formula": "YPtAgAu", "space_group": "F-43m", "property": "Bader charges", "method": {"name": "r²SCAN, with Bader's analysis of the density", "program": "our DFT code", "known_error": "In our tests on over 100 crystals, our DFT code's and VASP's mean charges of an element differed by 0.01 e in the median, and by about 0.3 e at most, in perchlorates, where our DFT code's match a calculation with all the electrons."}, "notes": ["A Bader charge is not an oxidation state: in a salt it's usually smaller, and in an alloy it also counts how the atoms share the space.", "Our own script averages the atoms' charges, and gives any maximum of the density on a bond between two like atoms of a non-metal or metalloid to those atoms.", "Electrons between the atoms, as in an electride, count as an atom's unless the density has a maximum there.", "The values leave out spin–orbit coupling."], "values": {"mean_charges_e": {"Y": 1.83, "Pt": -1.08, "Ag": 0.03, "Au": -0.78}, "mean_basin_volumes_Å3": {"Y": 13.7, "Pt": 23.8, "Ag": 17.6, "Au": 22.7}}, "structure": {"cell": {"a": 6.777}, "sites": [["Y", "4a", 0, 0, 0], ["Pt", "4c", 0.25, 0.25, 0.25], ["Ag", "4b", 0.5, 0.5, 0.5], ["Au", "4d", 0.75, 0.75, 0.75]], "relaxed_in": "r²SCAN", "starting_structure": "a calculated one from the Alexandria database"}, "ground_state": {"method": "r²SCAN", "program": "our DFT code", "energy_above_hull_meV_per_atom": 114, "magnetic_order": "none"}, "run_times": {"this_property": ["Our DFT code, r²SCAN single point with Bader charges (4 atoms, 14×14×14 k-mesh): 29 s on 4 vCPUs (Intel Xeon)."]}}